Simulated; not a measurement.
{"formula": "Sc12Pd6Bi", "space_group": "Im-3", "property": "relaxed structure and formation energy", "method": {"name": "r²SCAN", "program": "dft", "known_error": "On alloys and other crystals with few anions or none in our tests, it missed measured formation enthalpies by 0.05 eV per atom and volumes by 1.5% on average. Its competing phases and elements may have used any of our builds. Put on one zero, their energies agreed within 0.13 meV per atom in nine of ten, but about one magnetic run in fifty ended in another state."}, "notes": ["A learned potential took the relaxation's first steps, and DFT finished it. No distortion of lower symmetry was looked for, except any that an order of spins or orbitals brings, so the crystal may be unstable against one.", "The values with spin–orbit coupling rest on a further run, with no atom moved. All the others leave it out.", "The hull is built from a list of measured and predicted phases of these elements, in the same method. Most of those were relaxed by a learned potential and then loosely by DFT, which in a few left the potential's cell as it was.", "In our tests the cohesive energies of 22 transition metals missed by 0.4 eV per atom on average, and a compound carries its elements' errors in proportion.", "Without spin–orbit coupling, which lowers free atoms of Tl, Pb, Bi and Po, the cohesive energy is too high.", "The states at the Fermi level are averaged over about 0.1 eV.", "The formation energy is relative to hcp Sc (ferromagnetic in r²SCAN, unlike the real metal; the moments lower that metal by about 40 meV per Sc atom), fcc Pd (ferromagnetic in r²SCAN, unlike the real metal; the moments lower that metal by about 10 meV per Pd atom) and rhombohedral Bi.", "Our list of phases has no other structure of this formula, so none was compared."], "structure": {"cell": {"a": 9.326}, "sites": [["Sc", "24g", 0, 0.1857, 0.295], ["Pd", "12e", 0.1425, 0, 0.5], ["Bi", "2a", 0, 0, 0]], "relaxed_in": "r²SCAN", "before_relaxation": {"source": "a guess, made by putting other elements into a known structure and scaling its cell", "space_group": "Im-3", "cell": {"a": 9.321}, "sites": [["Sc", "24g", 0, 0.1901, 0.3014], ["Pd", "12e", 0.1308, 0, 0.5], ["Bi", "2a", 0, 0, 0]]}}, "values": {"formation_energy_eV_per_atom": -0.637, "energy_above_hull_meV_per_atom": 76, "cohesive_energy_eV_per_atom": 4.6, "band_gap_eV": 0.0, "states_at_fermi_level_per_eV_per_atom": 0.51, "unenhanced_sommerfeld_coefficient_mJ_per_K2_per_mol_of_atoms": 1.19, "density_g_per_cm3": 5.68, "volume_Å3_per_atom": 21.35, "magnetic_order": "none", "formation_energy_with_spin_orbit_eV_per_atom": -0.629, "band_gap_with_spin_orbit_eV": 0.0, "states_at_fermi_level_with_spin_orbit_per_eV_per_atom": 0.51, "dimensions_of_bonding": 3, "is_polar": false, "nearest_neighbours_Å": {"Sc–Pd": 2.49, "Sc–Bi": 3.25}, "neighbours": {"Sc": "4 Pd (1 at 2.49, 2 at 2.90 and 1 at 3.26 Å), 1 Bi at 3.25 Å and 9 Sc (4 at 3.41, 1 at 3.46 and 4 at 3.50 Å)", "Pd": "8 Sc (2 at 2.49, 4 at 2.90 and 2 at 3.26 Å) and 1 Pd at 2.66 Å", "Bi": "12 Sc at 3.25 Å [icosahedron]"}, "lowest_mixture_of_other_formulas": [{"formula": "Sc2Pd", "space_group": "Fd-3m", "share_of_atoms": 0.632, "formation_energy_eV_per_atom": -0.662, "structure_is_from": "the Materials Project"}, {"formula": "ScPd", "space_group": "Pm-3m", "share_of_atoms": 0.21, "formation_energy_eV_per_atom": -0.908, "structure_is_from": "the Materials Project"}, {"formula": "Sc2Bi", "space_group": "P4/nmm", "share_of_atoms": 0.158, "formation_energy_eV_per_atom": -0.66, "structure_is_by_analogy": true}], "energy_above_that_mixture_meV_per_atom": 76}, "notes_on_the_results": {"notes": ["No lower state came from starting with parallel spins."]}, "run_times": {"relaxation_and_ground_state": ["The learned potential PET-MAD, first guess at the structure, which DFT may not use (19 atoms): 14 s on 4 vCPUs (AMD EPYC).", "r²SCAN single point, 3 runs (19 atoms): from 15 s (5×5×5 k-mesh, light settings) to 28 s (6×6×6 k-mesh) on 4 vCPUs (Intel Xeon), summing to 71 s.", "r²SCAN single point, 2 runs (19 atoms, 5×5×5 k-mesh, spin-polarised, light settings): 9 to 13 s each on 16 vCPUs (Intel Xeon).", "r²SCAN relaxation (19 atoms, 5×5×5 k-mesh, 5 steps): 14 s on 16 vCPUs (Intel Xeon).", "r²SCAN single point with band energies (19 atoms, 5×5×5 k-mesh, bands at 35 k-points): 17 s on 16 vCPUs (Intel Xeon).", "r²SCAN single point with density of states (19 atoms, 4×4×4 k-mesh, 8×8×8 k-mesh for the density of states): 15 s on 16 vCPUs (Intel Xeon).", "r²SCAN+SOC single point with density of states (19 atoms, 4×4×4 k-mesh, 8×8×8 k-mesh for the density of states): 17 s on 16 vCPUs (AMD EPYC).", "Together these used 28 vCPU-minutes."]}}